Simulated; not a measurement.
{"formula": "NdPtSb", "space_group": "P6_3mc", "property": "Mössbauer parameters", "of": {"nucleus": "121Sb"}, "method": {"name": "r²SCAN", "program": "our DFT code", "known_error": "In our tests its isomer shifts missed 16 measured ones by 0.5 mm/s on average, and its quadrupole couplings missed 83 measured ones of various elements, three of them Sb's, by 10% in the median."}, "notes": ["The parameters are for atoms at rest. Velocities are for the γ ray of 37.13 keV. The coupling is eQVzz, for the ground level's tabulated quadrupole moment Q of −543 mb (Stone, IAEA, INDC(NDS)-0833, 2021).", "The isomer shift is against InSb, from the density at the nucleus by a straight line that is fitted to the measured shifts of 16 sites. In our tests that line put InSb itself at +0.47 mm/s, and not at zero. How well it ranks similar crystals hasn't been tested. Any hyperfine field from the 4f moments of Nd is left out.", "Spin–orbit coupling is left out, which can move the gradients at and beside Pt and Sb. In our tests it moved some heavy elements' by next to nothing, and Bi's in Bi₂Se₃ by over half.", "The remaining notes are on the crystal's structure and ground state.", "A real form can lie above another if it is made at high pressure or temperature. DFT can also misrank two forms, as r²SCAN puts rutile above anatase, and hcp Co above bcc.", "Nd is calculated as trivalent, with its 4f electrons held in the core, so their moment and levels are left out. Its PAW file is pslibrary's, regenerated with an added f projector that was set by agreement with VASP.", "The ground state's values with spin–orbit coupling are our DFT code's without it, plus the changes that VASP finds in r²SCAN, since our DFT code can't add it with our PAW files that hold 4f electrons in the core."], "structure": {"cell": {"a": 4.536, "c": 8.215}, "sites": [["Nd", "2a", 0, 0, 0], ["Pt", "2b", "1/3", "2/3", 0.2115], ["Sb", "2b", "1/3", "2/3", 0.7597]], "relaxed_in": "r²SCAN", "starting_structure": "a calculated one from the Materials Project"}, "values": {"sites": {"Sb": {"isomer_shift_mm_per_s": 2.02, "quadrupole_coupling_mm_per_s": 2.49, "Vzz_1e21_V_per_m2": -5.68, "asymmetry": 0, "Vzz_axis": "along c"}}}, "ground_state": {"method": "r²SCAN", "program": "our DFT code", "energy_above_hull_meV_per_atom": 38, "magnetic_order_without_4f_moments": "none"}, "notes_on_the_results": {"notes": ["By Löwdin's projections, Sb's valence shell holds 1.52 s and 3.76 p electrons, of which the p orbital along the axis of Vzz holds 1.31 electrons, and the two across it 1.22 each on average. These counts move charge from anions to cations, so they compare only between sites with like neighbours, and to about 0.03 electron. In our tests an imbalance of under 0.2 electron followed the gradient poorly. In a few test crystals an s electron was worth about −19 mm/s of shift, and a p electron +1.", "The remaining notes are on the crystal's structure and ground state.", "The crystal lies 38 meV per atom above another structure of this formula, one built by analogy with a form of GdPtSb, in space group F-43m."]}, "run_times": {"this_property": ["Our DFT code, r²SCAN single point with electric field gradients, 2 runs (6 atoms): 31 s (1,568 k-points) and 48 s (3,240 k-points) on 4 vCPUs (AMD EPYC).", "Our DFT code, r²SCAN single point (6 atoms, 726 k-points): 21 s on 4 vCPUs (AMD EPYC).", "Together these used 6.7 vCPU-minutes."]}}